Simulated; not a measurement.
{"formula": "BaPtGe3", "space_group": "I4mm", "property": "surface energy and work function", "of": {"face": "(0 0 1)", "terminations": ["half a plane of Ba, with Ge at 1.02 Å beneath it as cut", "half a plane of Ba, with Pt at 1.54 Å beneath it as cut"]}, "method": {"name": "r²SCAN on a slab", "program": "dft", "known_error": "In our r²SCAN tests, work functions were 0.2 eV too low on average and up to 0.7 (37 faces of 16 crystals), and five elements' mean surface energies within 21% of measurement; compounds' are untested."}, "notes": ["The surface stress is rough: in our test on one face of a metal, it went from 0.8 to 1.9 N/m with the mesh and the thickness.", "The cut leaves half of one plane on each side, and a face that ends in a whole plane can have very different values.", "The cut breaks 28.5 Ba–Ge (3.40 to 3.48 Å), 11.9 Ba–Pt (3.59 to 3.61 Å) and 4.8 Pt–Ge (2.56 Å) bonds per nm², for the two new faces together.", "The slab's two sides differ, so its energy and stress are their means, and any pair of numbers is in the order of the terminations.", "The slab is bare and stoichiometric. A learned potential (PET-OMat) chose its cut and starting positions, from which r²SCAN relaxed it, with its middle held. A reconstruction may have been missed, and no other thickness was tried.", "The values leave out spin–orbit coupling."], "caution": "Some of these results are doubtful; see the notes after them.", "structure": {"cell": {"a": 4.588, "c": 10.292}, "sites": [["Ba", "2a", 0, 0, 0], ["Pt", "2a", 0, 0, 0.3507], ["Ge", "2a", 0, 0, 0.5993], ["Ge", "4b", 0, 0.5, 0.2453]], "relaxed_in": "r²SCAN", "starting_structure": "a measured one from the Crystallography Open Database", "slab": {"atoms": 30, "thickness_A": 15.4, "surface_cell": {"a": 6.49, "b": 6.49, "gamma": 90.0}}}, "values": {"mean_surface_energy_J_per_m2": 0.93, "work_function_eV": [2.22, 1.65], "mean_tensile_surface_stress_averaged_over_directions_N_per_m": 0.3, "outer_atoms_move_out_from_slab_middle_A": [{"Ba": -0.12}, {"Ba": -0.26}]}, "ground_state": {"method": "r²SCAN", "program": "dft", "energy_above_hull_meV_per_atom": 0, "magnetic_order": "none"}, "notes_on_the_results": {"notes": ["The final run, on a finer mesh than the relaxation's, leaves forces of up to 0.08 eV/Å, so the moves are rough.", "Another cut of this face gives 1.0 J/m², as the mean of its two sides."]}, "run_times": {"this_property": ["The learned potential PET-OMat, first guess at the structure, which DFT may not use (5 atoms): 11 s on 4 vCPUs (AMD EPYC).", "The learned potential PET-OMat, screening and relaxations of candidate slabs, 3 runs (at most 112 atoms): from 27 s (1 face) to 2.1 min (12 faces) on 16 vCPUs (AMD EPYC), summing to 3.0 min.", "r²SCAN relaxation in a fixed cell, 5 runs (cell with vacuum): from 15 s (15 atoms, 64 k-points, 4 steps) to 2.3 min (40 atoms, 30 k-points, 5 steps) on 16 vCPUs (AMD EPYC), summing to 5.3 min.", "r²SCAN single point, 7 runs: from 34 s (5 atoms, 2,088 k-points) to 2.5 min (40 atoms, 63 k-points, cell with vacuum) on 16 vCPUs (AMD EPYC), summing to 7.8 min.", "r²SCAN single point, 3 runs: from 57 s (15 atoms, 144 k-points, cell with vacuum) to 99 s (5 atoms, 2,304 k-points) on 4 vCPUs (AMD EPYC), summing to 3.9 min.", "Together these used 4.6 vCPU-hours.", "These runs were for 5 cuts of its faces together."]}}